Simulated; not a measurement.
{"formula": "W2SeS3", "space_group": "P-6m2", "property": "shifts of the vibrations at Γ with pressure", "method": {"name": "harmonic modes at Γ, from force constants by displacements in r²SCAN+rVV10, in cells with 2% less and more volume, with the shape and atoms relaxed", "program": "The DFT code, with our own scripts for the modes and their slopes", "known_error": "In our tests on 14 insulators without moments, half of 62 measured slopes, all under 10 cm⁻¹ per GPa, were met within 0.4, and nine in ten within 1.1."}, "notes": ["A Grüneisen parameter is −d ln ν/d ln V, and a slope is that times the frequency over the bulk modulus, both at zero pressure and 0 K.", "Under 50 cm⁻¹ neither a Grüneisen parameter nor a slope counts as a value, since a small error in the forces can change them much.", "In our tests, two codes' Grüneisen parameters differed by up to 0.15 for lines above 170 cm⁻¹, and mostly by up to 0.4 for those from 90 to 150, and none under 90 was compared. For a line near 90 cm⁻¹ that pressure softens fast, they were −5.9 and −4.4.", "Polar modes are taken at their transverse frequencies.", "The values leave out spin–orbit coupling.", "The remaining notes are on the crystal's structure and ground state.", "With spin–orbit coupling a gap in r²SCAN+rVV10 is usually too narrow, so it needn't be nearer the real one than the gap without."], "caution": "Some of these results are doubtful; see the notes after them.", "values": {"highest_mode_slope_cm-1_per_GPa": 3.5, "highest_mode_gruneisen_parameter": 0.33, "least_gruneisen_parameter_of_modes_from_50_cm-1": 0.15, "modes": [{"frequency_cm-1": 16, "symmetry": "E′", "allowed_in": "Raman and infrared", "gruneisen_parameter": null, "slope_cm-1_per_GPa": null, "kinetic_energy_and_motion": "W 64%, Se 24%"}, {"frequency_cm-1": 18, "symmetry": "E″", "allowed_in": "Raman", "gruneisen_parameter": null, "slope_cm-1_per_GPa": null, "kinetic_energy_and_motion": "W 74%, S 26%"}, {"frequency_cm-1": 24, "symmetry": "E′", "allowed_in": "Raman and infrared", "gruneisen_parameter": null, "slope_cm-1_per_GPa": null, "kinetic_energy_and_motion": "W 71%, S 21%"}, {"frequency_cm-1": 28, "symmetry": "A2″", "allowed_in": "infrared", "gruneisen_parameter": null, "slope_cm-1_per_GPa": null, "kinetic_energy_and_motion": "W 64%, Se 25%"}, {"frequency_cm-1": 31, "symmetry": "A1′", "allowed_in": "Raman", "gruneisen_parameter": null, "slope_cm-1_per_GPa": null, "kinetic_energy_and_motion": "W 75%, S 25%"}, {"frequency_cm-1": 42, "symmetry": "A2″", "allowed_in": "infrared", "gruneisen_parameter": null, "slope_cm-1_per_GPa": null, "kinetic_energy_and_motion": "W 72%, S 21%"}, {"frequency_cm-1": 178, "symmetry": "E″", "allowed_in": "Raman", "gruneisen_parameter": 0.21, "slope_cm-1_per_GPa": 0.9, "kinetic_energy_and_motion": "Se 100%; stretches W–Se"}, {"frequency_cm-1": 253, "symmetry": "E′", "allowed_in": "Raman and infrared", "gruneisen_parameter": 0.15, "slope_cm-1_per_GPa": 0.9, "kinetic_energy_and_motion": "Se 54%, W 46%; stretches W–Se"}, {"frequency_cm-1": 255, "symmetry": "A1′", "allowed_in": "Raman", "gruneisen_parameter": 0.3, "slope_cm-1_per_GPa": 1.9, "kinetic_energy_and_motion": "Se 100%; stretches W–Se"}, {"frequency_cm-1": 293, "symmetry": "E″", "allowed_in": "Raman", "gruneisen_parameter": 0.22, "slope_cm-1_per_GPa": 1.6, "kinetic_energy_and_motion": "S 100%; stretches W–S"}, {"frequency_cm-1": 294, "symmetry": "E′", "allowed_in": "Raman and infrared", "gruneisen_parameter": 0.25, "slope_cm-1_per_GPa": 1.8, "kinetic_energy_and_motion": "S 100%; stretches W–S"}, {"frequency_cm-1": 295, "symmetry": "E″", "allowed_in": "Raman", "gruneisen_parameter": 0.29, "slope_cm-1_per_GPa": 2.1, "kinetic_energy_and_motion": "S 100%; stretches W–S"}, {"frequency_cm-1": 317, "symmetry": "A2″", "allowed_in": "infrared", "gruneisen_parameter": 0.2, "slope_cm-1_per_GPa": 1.5, "kinetic_energy_and_motion": "Se 54%, W 46%; stretches W–Se"}, {"frequency_cm-1": 351, "symmetry": "E′", "allowed_in": "Raman and infrared", "gruneisen_parameter": 0.22, "slope_cm-1_per_GPa": 1.9, "kinetic_energy_and_motion": "S 74%, W 26%; stretches W–S"}, {"frequency_cm-1": 351, "symmetry": "E″", "allowed_in": "Raman", "gruneisen_parameter": 0.22, "slope_cm-1_per_GPa": 1.9, "kinetic_energy_and_motion": "S 74%, W 26%; stretches W–S"}, {"frequency_cm-1": 352, "symmetry": "E′", "allowed_in": "Raman and infrared", "gruneisen_parameter": 0.22, "slope_cm-1_per_GPa": 1.9, "kinetic_energy_and_motion": "S 74%, W 26%; stretches W–S"}, {"frequency_cm-1": 420, "symmetry": "A1′", "allowed_in": "Raman", "gruneisen_parameter": 0.17, "slope_cm-1_per_GPa": 1.8, "kinetic_energy_and_motion": "S 100%; stretches W–S"}, {"frequency_cm-1": 421, "symmetry": "A2″", "allowed_in": "infrared", "gruneisen_parameter": 0.24, "slope_cm-1_per_GPa": 2.5, "kinetic_energy_and_motion": "S 100%; stretches W–S"}, {"frequency_cm-1": 424, "symmetry": "A1′", "allowed_in": "Raman", "gruneisen_parameter": 0.33, "slope_cm-1_per_GPa": 3.4, "kinetic_energy_and_motion": "S 100%; stretches W–S"}, {"frequency_cm-1": 433, "symmetry": "A2″", "allowed_in": "infrared", "gruneisen_parameter": 0.21, "slope_cm-1_per_GPa": 2.2, "kinetic_energy_and_motion": "S 74%, W 26%; stretches W–S"}, {"frequency_cm-1": 435, "symmetry": "A1′", "allowed_in": "Raman", "gruneisen_parameter": 0.28, "slope_cm-1_per_GPa": 3.0, "kinetic_energy_and_motion": "S 75%, W 25%; stretches W–S"}, {"frequency_cm-1": 437, "symmetry": "A2″", "allowed_in": "infrared", "gruneisen_parameter": 0.33, "slope_cm-1_per_GPa": 3.5, "kinetic_energy_and_motion": "S 75%, W 25%; stretches W–S"}], "bulk_modulus_GPa": 41, "percent_change_of_axes_for_1_percent_of_volume": {"a": 0.1, "c": 0.8}}, "structure": {"cell": {"a": 3.2, "c": 25.322}, "sites": [["W", "1a", 0, 0, 0], ["W", "1b", 0, 0, 0.5], ["W", "2h", "1/3", "2/3", 0.2457], ["Se", "2h", "1/3", "2/3", 0.4328], ["S", "2g", 0, 0, 0.1844], ["S", "2g", 0, 0, 0.307], ["S", "2h", "1/3", "2/3", 0.0613]], "relaxed_in": "r²SCAN+rVV10", "starting_structure": "a calculated one from the Alexandria database"}, "ground_state": {"method": "r²SCAN+rVV10", "program": "dft", "energy_above_hull_meV_per_atom": 10, "magnetic_order": "none"}, "notes_on_the_results": {"notes": ["The lowest frequency is too near zero to tell whether the crystal would distort, since for such a vibration a real one under 20 cm⁻¹ can't be told from an imaginary one.", "In its harmonic spectrum, by frozen waves, a mode at Γ or on the zone's boundary is too soft, beside the calculation's noise, to be sure of its frequency or that it's real.", "The remaining notes are on the crystal's structure and ground state.", "The crystal's relaxation began in space group P3m1 with 12 atoms in the primitive cell, and ended within 0.03 Å of the higher symmetry of space group P-6m2.", "At its size, the gap in r²SCAN+rVV10 is typically 20 to 40% too narrow, by our tests, and can be under half the real one."]}, "run_times": {"this_property": ["r²SCAN+rVV10 relaxation in a fixed cell, 5 runs (12 atoms, 288 k-points): from 15 s (1 step) to 25 s (4 steps) on 16 vCPUs (AMD EPYC), summing to 1.7 min.", "r²SCAN+rVV10 finite-difference Γ-point phonons with their ground state, 4 runs (12 atoms): from 1.7 min (200 k-points) to 3.4 min (450 k-points) on 16 vCPUs (AMD EPYC), summing to 11 min.", "Together these used 3.5 vCPU-hours."]}}